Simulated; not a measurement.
{"formula": "La8Ge5Sb", "space_group": "I-4", "property": "relaxed structure and formation energy", "method": {"name": "r²SCAN", "program": "dft", "known_error": "On alloys and other crystals with few anions or none in our tests, it missed measured formation enthalpies by 0.05 eV per atom and volumes by 1.5% on average. Its competing phases and elements may have used any of our builds. Put on one zero, their energies agreed within 0.13 meV per atom in nine of ten, but about one magnetic run in fifty ended in another state."}, "notes": ["A learned potential took the relaxation's first steps, and DFT finished it. No distortion of lower symmetry was looked for, except any that an order of spins or orbitals brings, so the crystal may be unstable against one.", "The values with spin–orbit coupling rest on a further run, with no atom moved. All the others leave it out.", "The hull is built from a list of measured and predicted phases of these elements, in the same method. Most of those were relaxed by a learned potential and then loosely by DFT, which in a few left the potential's cell as it was.", "The states at the Fermi level are averaged over about 0.1 eV.", "A label such as La1 counts that element's sites, in the structure's order.", "The formation energy is relative to double hcp La, diamond Ge and rhombohedral Sb.", "Our list of phases has no other structure of this formula, so none was compared."], "values": {"formation_energy_eV_per_atom": -1.03, "energy_above_hull_meV_per_atom": 4, "cohesive_energy_eV_per_atom": 4.84, "band_gap_eV": 0.0, "states_at_fermi_level_per_eV_per_atom": 0.72, "unenhanced_sommerfeld_coefficient_mJ_per_K2_per_mol_of_atoms": 1.7, "density_g_per_cm3": 6.28, "volume_Å3_per_atom": 30.17, "magnetic_order": "none", "formation_energy_with_spin_orbit_eV_per_atom": -1.032, "band_gap_with_spin_orbit_eV": 0.0, "states_at_fermi_level_with_spin_orbit_per_eV_per_atom": 0.72, "dimensions_of_bonding": 3, "is_polar": false, "nearest_neighbours_Å": {"La–Ge": 3.07, "La–Sb": 3.21}, "neighbours": {"La1": "5 Ge at 3.07 to 3.50 Å, 1 Sb at 3.49 Å and 4 La at 3.67 to 4.00 Å", "La2": "5 Ge at 3.08 to 3.46 Å, 1 Sb at 3.21 Å and 4 La at 3.54 to 4.00 Å", "Ge1": "8 La (4 at 3.08 and 4 at 3.43 Å)", "Ge2": "8 La at 3.07 to 3.50 Å", "Sb": "8 La (4 at 3.21 and 4 at 3.49 Å)"}, "lowest_mixture_of_other_formulas": [{"formula": "La4Ge3", "space_group": "I-43d", "share_of_atoms": 0.833, "formation_energy_eV_per_atom": -0.974, "structure_is_by_analogy": true}, {"formula": "LaSb", "space_group": "Fm-3m", "share_of_atoms": 0.095, "formation_energy_eV_per_atom": -1.534, "structure_is_from": "the Materials Project"}, {"formula": "La2Sb", "space_group": "I4/mmm", "share_of_atoms": 0.071, "formation_energy_eV_per_atom": -1.083, "structure_is_from": "the Materials Project"}], "energy_above_that_mixture_meV_per_atom": 4}, "structure": {"cell": {"a": 9.472, "c": 9.415}, "sites": [["La", "8g", 0.0647, 0.313, 0.9376], ["La", "8g", 0.0689, 0.1737, 0.312], ["Ge", "2a", 0, 0, 0], ["Ge", "8g", 0.1266, 0.2493, 0.6245], ["Sb", "2c", 0, 0.5, 0.25]], "relaxed_in": "r²SCAN", "before_relaxation": {"source": "a calculated one from the Alexandria database", "space_group": "I-4", "cell": {"a": 9.453, "c": 9.399}, "sites": [["La", "8g", 0.0663, 0.3143, 0.9387], ["La", "8g", 0.07, 0.1733, 0.3106], ["Ge", "2a", 0, 0, 0], ["Ge", "8g", 0.1269, 0.2495, 0.6241], ["Sb", "2c", 0, 0.5, 0.25]]}}, "notes_on_the_results": {"notes": ["The relaxed crystal is itself among the listed phases, one from Alexandria.", "No lower state came from starting with parallel spins."]}, "run_times": {"relaxation_and_ground_state": ["The learned potential PET-MAD, first guess at the structure, which DFT may not use (14 atoms): 16 s on 4 vCPUs (AMD EPYC).", "r²SCAN single point, 2 runs (14 atoms): 22 s (108 k-points, light settings) and 42 s (3×3×3 k-mesh, spin-polarised) on 4 vCPUs (AMD EPYC).", "r²SCAN single point, 3 runs (14 atoms): from 19 s to 29 s (both of those: 108 k-points, spin-polarised, light settings) on 16 vCPUs (AMD EPYC), summing to 72 s.", "r²SCAN relaxation (14 atoms, 96 k-points, 5 steps): 20 s on 16 vCPUs (AMD EPYC).", "r²SCAN single point with band energies (14 atoms, 108 k-points, bands at 89 k-points): 35 s on 16 vCPUs (AMD EPYC).", "r²SCAN single point with density of states (14 atoms, 45 k-points, 360-point k-mesh for the density of states): 18 s on 16 vCPUs (AMD EPYC).", "r²SCAN+SOC single point with density of states (14 atoms, 45 k-points, 360-point k-mesh for the density of states): 71 s on 16 vCPUs (AMD EPYC).", "Together these used 63 vCPU-minutes."]}}